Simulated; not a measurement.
{"material": "amorphous Sn₀.₆Zn₀.₄O₁.₆ on Si", "family": "amorphous insulators on silicon, germanium and other cubic channels", "design": {"channel": "Si", "host": "Sn", "guest": "Zn", "share": 0.4, "nitrogen": 0}, "what": "one periodic stack of amorphous Sn₀.₆Zn₀.₄O₁.₆ and Si(001), with two interfaces", "formula": "Sn30Zn20O96Si88", "method": "A stack is periodic, with two abrupt interfaces on Si(001), and has no native oxide, interlayer, hydrogen or fixed charge. The insulator has just enough extra anions to take the electrons of the faces' cut bonds. The insulator was melted and quenched between the faces by the learned potential PET-MAD, with every mass set to 25 u, under restraints that keep the channel whole, its back bonds free of anions, the anions apart and the film unpolarised. Then r²SCAN relaxed it for up to about eight steps at one k-point, with the channel's inner planes held, and lined up the two sides by the potentials at their atoms. The insulator's edges are medians over 6 cells of the glass alone, which PET-MAD quenched and r²SCAN relaxed. They are from PBE0 with 1/ε∞ of exact exchange, in one snapshot of PET-MAD's zero-point and 300 K vibrations. The channel's edges are HSE06's at r²SCAN's lattice, with the valence edge raised as spin–orbit coupling raises r²SCAN's. The code is our DFT code, but for the channel's lattice and spin–orbit shift and the glass's ε∞, which are VASP's.", "check_against_measurements": {"summary": "This method failed its check, against internal photoemission from one group on 12 channels and photoemission from seven groups on silicon. Between channels, a change in the insulator's conduction edge over the channel's valence edge was 0.68 eV off (root mean square), where 0.5 was allowed and predicting no change gives 0.70. A change of insulator was 0.69 eV off for electrons, against 0.64, and 0.87 for holes, against 0.92. Without silica, both were about twice as far off as predicting no change. Against internal photoemission, the conduction edges of insulators other than silica lay 0.5 eV too low on silicon, on average, and 0.5 eV too high on germanium. Barriers for holes were 0.7 eV too high on average, and Al₂O₃'s and HfO₂'s on silicon 0.9 to 2.3 eV too high. Nine of the alloy channels weren't compared, SiGe among them. The channel's gap, which the barrier for electrons subtracts, is unchecked, as are the density, the permittivity and the bonds.", "properties": {}}, "caveats": ["The potential feels no long-range field, and it sets where the ions near the interface end up, and so the interface's dipole. Melting eight pairs again in r²SCAN moved their mean barriers by up to 0.7 eV, and the standard errors leave that out.", "A stack has a gap if r²SCAN gives it over 0.3 eV at its one k-point. The others are averaged in, and the mean is unsound if they are the majority.", "By our own rule, a cell is partly crystallised if its cations' strongest Bragg peak is over half a perfect crystal's. Glassy ones have 0.15 to 0.4 of it, and some lie between.", "The hybrid's gaps of these glasses can miss those of real films by about 2 eV either way. Silica's is 9.9 eV against a measured 8.9 (Afanas'ev and Stesmans, 2000)."], "this_stack": {"electron_barrier_ev": null, "hole_barrier_ev": null, "r2scan_gap_at_one_k_point_ev": 0.039}, "mean_of_all_stacks": {"electron_barrier_ev": null, "hole_barrier_ev": null, "percent_with_a_gap": 0.0}, "partly_crystallised": false, "strongest_bragg_peak_of_the_cations": 0.419, "mean_atom_of_the_channel_faces": {"bonds_to_insulator_anions": 2.062, "bonds_to_insulator_cations": 0.0, "bonds_along_the_face": 0.0, "share_with_under_four_bonds": 0.0}, "largest_force_left_ev_angstrom": 0.063, "quench_ps": 13.8, "structure_from_learned_potential": {"lattice_angstrom": [[10.88, 0.0, 0.0], [0.0, 10.88, 0.0], [0.0, 0.0, 32.736]], "sites_fractional": [["Si", 0.976, 0.9837, 0.4159], ["Si", 0.272, 0.2663, 0.4198], ["Si", 0.975, 0.4788, 0.4157], ["Si", 0.2391, 0.7983, 0.4259], ["Si", 0.4763, 0.9685, 0.4152], ["Si", 0.7598, 0.2792, 0.4212], ["Si", 0.4895, 0.4682, 0.4113], ["Si", 0.7708, 0.7712, 0.4143], ["Si", 0.1226, 0.3677, 0.3771], ["Si", 0.3734, 0.1213, 0.3763], ["Si", 0.1193, 0.8823, 0.3736], ["Si", 0.3728, 0.6095, 0.375], ["Si", 0.6315, 0.3691, 0.3712], ["Si", 0.8647, 0.1293, 0.3784], ["Si", 0.6193, 0.8673, 0.3729], ["Si", 0.8744, 0.6234, 0.3736], ["Si", 0.9966, 0.2456, 0.3345], ["Si", 0.2493, 0.0023, 0.3327], ["Si", 0.0015, 0.7479, 0.3327], ["Si", 0.2429, 0.4928, 0.3327], ["Si", 0.4985, 0.2443, 0.3328], ["Si", 0.7455, 0.0013, 0.3339], ["Si", 0.4946, 0.7435, 0.3327], ["Si", 0.7502, 0.5019, 0.3315], ["Si", 0.125, 0.125, 0.2908], ["Si", 0.375, 0.375, 0.2908], ["Si", 0.125, 0.625, 0.2908], ["Si", 0.375, 0.875, 0.2908], ["Si", 0.625, 0.125, 0.2908], ["Si", 0.875, 0.375, 0.2908], ["Si", 0.625, 0.625, 0.2908], ["Si", 0.875, 0.875, 0.2908], ["Si", 0.0, 0.0, 0.2493], ["Si", 0.25, 0.25, 0.2493], ["Si", 0.0, 0.5, 0.2493], ["Si", 0.25, 0.75, 0.2493], ["Si", 0.5, 0.0, 0.2493], ["Si", 0.75, 0.25, 0.2493], ["Si", 0.5, 0.5, 0.2493], ["Si", 0.75, 0.75, 0.2493], ["Si", 0.125, 0.375, 0.2077], ["Si", 0.375, 0.125, 0.2077], ["Si", 0.125, 0.875, 0.2077], ["Si", 0.375, 0.625, 0.2077], ["Si", 0.625, 0.375, 0.2077], ["Si", 0.875, 0.125, 0.2077], ["Si", 0.625, 0.875, 0.2077], ["Si", 0.875, 0.625, 0.2077], ["Si", 0.0, 0.25, 0.1662], ["Si", 0.25, 0.0, 0.1662], ["Si", 0.0, 0.75, 0.1662], ["Si", 0.25, 0.5, 0.1662], ["Si", 0.5, 0.25, 0.1662], ["Si", 0.75, 0.0, 0.1662], ["Si", 0.5, 0.75, 0.1662], ["Si", 0.75, 0.5, 0.1662], ["Si", 0.125, 0.125, 0.1246], ["Si", 0.375, 0.375, 0.1246], ["Si", 0.125, 0.625, 0.1246], ["Si", 0.375, 0.875, 0.1246], ["Si", 0.625, 0.125, 0.1246], ["Si", 0.875, 0.375, 0.1246], ["Si", 0.625, 0.625, 0.1246], ["Si", 0.875, 0.875, 0.1246], ["Si", 0.9998, 0.0015, 0.081], ["Si", 0.2493, 0.2486, 0.0822], ["Si", 0.9981, 0.4989, 0.0833], ["Si", 0.2471, 0.7559, 0.0846], ["Si", 0.5062, 0.9957, 0.0822], ["Si", 0.7469, 0.2535, 0.0811], ["Si", 0.5021, 0.4991, 0.0824], ["Si", 0.7507, 0.7504, 0.0808], ["Si", 0.1176, 0.3698, 0.0414], ["Si", 0.3837, 0.1276, 0.0427], ["Si", 0.1318, 0.8802, 0.0398], ["Si", 0.3735, 0.63, 0.0459], ["Si", 0.6241, 0.3822, 0.0367], ["Si", 0.872, 0.126, 0.0393], ["Si", 0.6283, 0.8719, 0.0364], ["Si", 0.8804, 0.626, 0.0401], ["Si", 0.9727, 0.2702, 0.9959], ["Si", 0.2872, 0.9852, 0.0001], ["Si", 0.0326, 0.7281, 0.9997], ["Si", 0.2328, 0.5183, 0.0073], ["Si", 0.5165, 0.2322, 0.9966], ["Si", 0.7312, 0.0248, 0.9946], ["Si", 0.4745, 0.7591, 0.9987], ["Si", 0.7733, 0.4899, 0.9952], ["O", 0.8682, 0.5094, 0.8034], ["O", 0.2196, 0.2969, 0.5848], ["O", 0.1929, 0.0929, 0.5366], ["O", 0.2662, 0.0563, 0.9574], ["O", 0.0389, 0.0281, 0.457], ["O", 0.7849, 0.104, 0.8755], ["O", 0.8629, 0.3384, 0.8856], ["O", 0.8737, 0.3798, 0.9847], ["O", 0.2396, 0.5771, 0.907], ["O", 0.2287, 0.2297, 0.4648], ["O", 0.5907, 0.1822, 0.6883], ["Zn", 0.9348, 0.6667, 0.6181], ["Zn", 0.2465, 0.0455, 0.811], ["O", 0.5361, 0.2364, 0.8641], ["O", 0.694, 0.3788, 0.6222], ["Zn", 0.5272, 0.344, 0.4856], ["O", 0.5085, 0.6191, 0.6113], ["Sn", 0.3556, 0.5308, 0.7872], ["O", 0.3351, 0.6186, 0.6811], ["Zn", 0.2721, 0.0193, 0.6991], ["O", 0.4658, 0.2612, 0.951], ["O", 0.8596, 0.8469, 0.8542], ["O", 0.0121, 0.993, 0.8994], ["Zn", 0.7061, 0.2674, 0.866], ["O", 0.7752, 0.0028, 0.6752], ["Sn", 0.5935, 0.6506, 0.9064], ["O", 0.1666, 0.7788, 0.4698], ["Sn", 0.169, 0.5474, 0.6602], ["Zn", 0.4424, 0.9551, 0.6168], ["O", 0.4898, 0.7462, 0.8615], ["O", 0.0386, 0.1996, 0.8461], ["O", 0.1047, 0.7262, 0.6358], ["Sn", 0.9593, 0.5576, 0.7512], ["Sn", 0.1493, 0.6036, 0.4955], ["O", 0.803, 0.0192, 0.7589], ["O", 0.5618, 0.0083, 0.452], ["O", 0.3306, 0.4018, 0.7439], ["O", 0.5203, 0.9993, 0.9158], ["O", 0.626, 0.1314, 0.9912], ["O", 0.9554, 0.6312, 0.8789], ["Zn", 0.0285, 0.9065, 0.847], ["Sn", 0.4877, 0.2832, 0.735], ["O", 0.57, 0.1493, 0.7655], ["O", 0.1854, 0.0914, 0.6425], ["O", 0.732, 0.1431, 0.6038], ["O", 0.2852, 0.8882, 0.5959], ["O", 0.5559, 0.8895, 0.7439], ["Zn", 0.1108, 0.7892, 0.6948], ["O", 0.0355, 0.3809, 0.7606], ["Zn", 0.2116, 0.8059, 0.7842], ["O", 0.545, 0.5019, 0.4565], ["Sn", 0.0923, 0.4365, 0.5733], ["O", 0.3614, 0.8929, 0.8058], ["Sn", 0.1401, 0.0137, 0.5892], ["Sn", 0.7734, 0.9563, 0.6158], ["O", 0.0161, 0.2117, 0.9527], ["O", 0.0901, 0.4378, 0.8442], ["O", 0.2842, 0.6599, 0.4135], ["Sn", 0.4202, 0.1448, 0.9032], ["O", 0.9488, 0.7252, 0.7809], ["O", 0.2478, 0.2094, 0.7902], ["Sn", 0.1354, 0.6109, 0.8602], ["O", 0.678, 0.2499, 0.462], ["Zn", 0.3408, 0.8477, 0.867], ["Sn", 0.8528, 0.2897, 0.6164], ["Zn", 0.6367, 0.7309, 0.5861], ["O", 0.9493, 0.3222, 0.5676], ["O", 0.5693, 0.4321, 0.7085], ["Zn", 0.1741, 0.9951, 0.9148], ["Sn", 0.9702, 0.0674, 0.6804], ["Sn", 0.9428, 0.3451, 0.8217], ["O", 0.8736, 0.8764, 0.4239], ["O", 0.1325, 0.6178, 0.99], ["O", 0.0331, 0.5539, 0.4537], ["O", 0.1677, 0.7945, 0.8656], ["O", 0.7107, 0.7898, 0.9154], ["Sn", 0.83, 0.6791, 0.8296], ["Sn", 0.5816, 0.235, 0.6301], ["Zn", 0.6136, 0.6385, 0.4848], ["Sn", 0.3449, 0.4359, 0.9169], ["O", 0.0083, 0.5024, 0.6259], ["O", 0.4318, 0.1416, 0.6124], ["Sn", 0.947, 0.1648, 0.8985], ["Zn", 0.8435, 0.5047, 0.9044], ["O", 0.6048, 0.9065, 0.5971], ["Zn", 0.5228, 0.4052, 0.8447], ["Sn", 0.6216, 0.0898, 0.5029], ["O", 0.8696, 0.3799, 0.4315], ["Sn", 0.5368, 0.8273, 0.805], ["O", 0.9609, 0.0136, 0.6175], ["O", 0.68, 0.7062, 0.7909], ["O", 0.1855, 0.3664, 0.6743], ["O", 0.0978, 0.9428, 0.7947], ["Sn", 0.6547, 0.0351, 0.7228], ["Zn", 0.1184, 0.9536, 0.5], ["Sn", 0.6419, 0.5723, 0.7482], ["Zn", 0.2128, 0.3014, 0.8412], ["O", 0.5015, 0.6831, 0.9578], ["Zn", 0.7281, 0.0962, 0.8072], ["O", 0.3141, 0.4408, 0.9757], ["O", 0.3752, 0.8679, 0.9892], ["O", 0.2495, 0.5523, 0.5998], ["O", 0.0561, 0.6185, 0.5501], ["Sn", 0.492, 0.5312, 0.6637], ["O", 0.3625, 0.8809, 0.4326], ["O", 0.9244, 0.2393, 0.6682], ["O", 0.2856, 0.2741, 0.896], ["O", 0.5678, 0.6482, 0.5384], ["O", 0.1094, 0.1172, 0.7187], ["O", 0.345, 0.4401, 0.8385], ["O", 0.5746, 0.6706, 0.6956], ["O", 0.6326, 0.9602, 0.8331], ["O", 0.2976, 0.0308, 0.8718], ["Zn", 0.944, 0.9052, 0.7625], ["Sn", 0.1805, 0.2795, 0.7371], ["Zn", 0.8973, 0.7928, 0.9124], ["O", 0.424, 0.3988, 0.5342], ["O", 0.5131, 0.4843, 0.9002], ["O", 0.2543, 0.8452, 0.7248], ["O", 0.7814, 0.2658, 0.8097], ["O", 0.803, 0.5536, 0.7209], ["O", 0.2039, 0.6322, 0.7993], ["O", 0.782, 0.9987, 0.9494], ["O", 0.7153, 0.5771, 0.866], ["O", 0.1747, 0.4249, 0.5174], ["Sn", 0.4198, 0.5581, 0.561], ["O", 0.455, 0.1891, 0.5054], ["Sn", 0.4287, 0.7849, 0.7106], ["O", 0.9868, 0.7923, 0.9595], ["O", 0.2971, 0.6707, 0.5309], ["Sn", 0.2925, 0.2471, 0.6407], ["O", 0.4402, 0.3687, 0.638], ["O", 0.0809, 0.8732, 0.5528], ["Sn", 0.2867, 0.2553, 0.5233], ["O", 0.8052, 0.7717, 0.6058], ["O", 0.7378, 0.5466, 0.9507], ["O", 0.7283, 0.7216, 0.4573], ["O", 0.9839, 0.9002, 0.7033], ["Sn", 0.6846, 0.9595, 0.8946], ["O", 0.448, 0.6789, 0.765], ["O", 0.5415, 0.4545, 0.7862], ["O", 0.0837, 0.6134, 0.71], ["O", 0.3396, 0.1968, 0.7032], ["O", 0.3865, 0.3654, 0.4265], ["Sn", 0.1878, 0.7372, 0.5791], ["O", 0.4237, 0.9336, 0.6749]]}, "structure_after_r2scan": {"lattice_angstrom": [[10.88, 0.0, 0.0], [0.0, 10.88, 0.0], [0.0, 0.0, 32.736]], "sites_fractional": [["Si", 0.9796, 0.9858, 0.4161], ["Si", 0.2745, 0.2687, 0.42], ["Si", 0.9759, 0.4808, 0.4169], ["Si", 0.2431, 0.802, 0.4264], ["Si", 0.4798, 0.9715, 0.4155], ["Si", 0.7618, 0.2813, 0.4209], ["Si", 0.491, 0.4709, 0.4113], ["Si", 0.7725, 0.7751, 0.4146], ["Si", 0.1237, 0.3704, 0.3772], ["Si", 0.3754, 0.1237, 0.3761], ["Si", 0.1217, 0.8839, 0.3739], ["Si", 0.3756, 0.6118, 0.3748], ["Si", 0.6326, 0.3704, 0.3714], ["Si", 0.8665, 0.1312, 0.379], ["Si", 0.6206, 0.8695, 0.3722], ["Si", 0.8751, 0.6251, 0.3738], ["Si", 0.9973, 0.2471, 0.3348], ["Si", 0.2511, 0.003, 0.3329], ["Si", 0.0031, 0.7492, 0.3333], ["Si", 0.2451, 0.4948, 0.3331], ["Si", 0.5, 0.2459, 0.3329], ["Si", 0.7479, 0.003, 0.3342], ["Si", 0.4957, 0.7447, 0.3327], ["Si", 0.7514, 0.5027, 0.3317], ["Si", 0.125, 0.125, 0.2908], ["Si", 0.375, 0.375, 0.2908], ["Si", 0.125, 0.625, 0.2908], ["Si", 0.375, 0.875, 0.2908], ["Si", 0.625, 0.125, 0.2908], ["Si", 0.875, 0.375, 0.2908], ["Si", 0.625, 0.625, 0.2908], ["Si", 0.875, 0.875, 0.2908], ["Si", 0.0, 0.0, 0.2493], ["Si", 0.25, 0.25, 0.2493], ["Si", 0.0, 0.5, 0.2493], ["Si", 0.25, 0.75, 0.2493], ["Si", 0.5, 0.0, 0.2493], ["Si", 0.75, 0.25, 0.2493], ["Si", 0.5, 0.5, 0.2493], ["Si", 0.75, 0.75, 0.2493], ["Si", 0.125, 0.375, 0.2077], ["Si", 0.375, 0.125, 0.2077], ["Si", 0.125, 0.875, 0.2077], ["Si", 0.375, 0.625, 0.2077], ["Si", 0.625, 0.375, 0.2077], ["Si", 0.875, 0.125, 0.2077], ["Si", 0.625, 0.875, 0.2077], ["Si", 0.875, 0.625, 0.2077], ["Si", 0.0, 0.25, 0.1662], ["Si", 0.25, 0.0, 0.1662], ["Si", 0.0, 0.75, 0.1662], ["Si", 0.25, 0.5, 0.1662], ["Si", 0.5, 0.25, 0.1662], ["Si", 0.75, 0.0, 0.1662], ["Si", 0.5, 0.75, 0.1662], ["Si", 0.75, 0.5, 0.1662], ["Si", 0.125, 0.125, 0.1246], ["Si", 0.375, 0.375, 0.1246], ["Si", 0.125, 0.625, 0.1246], ["Si", 0.375, 0.875, 0.1246], ["Si", 0.625, 0.125, 0.1246], ["Si", 0.875, 0.375, 0.1246], ["Si", 0.625, 0.625, 0.1246], ["Si", 0.875, 0.875, 0.1246], ["Si", 0.0002, 0.0013, 0.0816], ["Si", 0.2497, 0.2483, 0.0826], ["Si", 0.998, 0.4996, 0.0835], ["Si", 0.2478, 0.7558, 0.0849], ["Si", 0.505, 0.9963, 0.0824], ["Si", 0.7467, 0.2541, 0.0815], ["Si", 0.5024, 0.4989, 0.083], ["Si", 0.7514, 0.7504, 0.0812], ["Si", 0.1187, 0.3701, 0.0425], ["Si", 0.3819, 0.1274, 0.0425], ["Si", 0.1325, 0.8813, 0.0407], ["Si", 0.3756, 0.6304, 0.0468], ["Si", 0.6245, 0.3839, 0.037], ["Si", 0.8736, 0.1269, 0.0405], ["Si", 0.6284, 0.8727, 0.0375], ["Si", 0.882, 0.6289, 0.0401], ["Si", 0.9739, 0.272, 0.998], ["Si", 0.2869, 0.9826, 0.0003], ["Si", 0.0375, 0.7291, 0.0004], ["Si", 0.2347, 0.5186, 0.0091], ["Si", 0.5182, 0.232, 0.9983], ["Si", 0.7319, 0.0257, 0.9971], ["Si", 0.4773, 0.7591, 0.0001], ["Si", 0.7757, 0.4914, 0.9966], ["O", 0.8742, 0.511, 0.805], ["O", 0.23, 0.2963, 0.5859], ["O", 0.2003, 0.0931, 0.537], ["O", 0.2614, 0.0438, 0.9561], ["O", 0.0394, 0.0295, 0.4579], ["O", 0.7925, 0.1072, 0.8798], ["O", 0.8726, 0.341, 0.888], ["O", 0.8751, 0.3809, 0.9861], ["O", 0.2516, 0.5755, 0.9095], ["O", 0.2308, 0.2303, 0.4647], ["O", 0.6008, 0.1815, 0.6892], ["Zn", 0.9433, 0.6634, 0.6181], ["Zn", 0.2534, 0.0487, 0.8136], ["O", 0.5422, 0.2355, 0.8682], ["O", 0.7034, 0.3814, 0.6246], ["Zn", 0.5314, 0.348, 0.486], ["O", 0.519, 0.6176, 0.6129], ["Sn", 0.3676, 0.5331, 0.7899], ["O", 0.3459, 0.6178, 0.6822], ["Zn", 0.28, 0.0189, 0.7008], ["O", 0.465, 0.2606, 0.9527], ["O", 0.8689, 0.8497, 0.8542], ["O", 0.0167, 0.9922, 0.901], ["Zn", 0.7132, 0.2679, 0.8698], ["O", 0.7857, 0.9998, 0.6769], ["Sn", 0.6028, 0.6513, 0.9081], ["O", 0.1717, 0.7812, 0.4703], ["Sn", 0.1781, 0.5462, 0.6616], ["Zn", 0.4515, 0.9546, 0.6177], ["O", 0.5004, 0.7466, 0.8623], ["O", 0.0457, 0.2022, 0.8478], ["O", 0.1133, 0.7231, 0.6369], ["Sn", 0.9671, 0.5575, 0.7529], ["Sn", 0.1568, 0.6027, 0.4955], ["O", 0.811, 0.0172, 0.7619], ["O", 0.5695, 0.0085, 0.4516], ["O", 0.3408, 0.4024, 0.7469], ["O", 0.5204, 0.9986, 0.9178], ["O", 0.6281, 0.1326, 0.9915], ["O", 0.9655, 0.6357, 0.8807], ["Zn", 0.0351, 0.9124, 0.8478], ["Sn", 0.4959, 0.2797, 0.735], ["O", 0.5827, 0.1509, 0.7667], ["O", 0.1918, 0.0911, 0.6441], ["O", 0.7451, 0.1447, 0.6058], ["O", 0.293, 0.888, 0.5974], ["O", 0.5641, 0.8917, 0.745], ["Zn", 0.1188, 0.7879, 0.6951], ["O", 0.0428, 0.382, 0.7628], ["Zn", 0.2233, 0.8082, 0.7846], ["O", 0.5475, 0.5052, 0.4565], ["Sn", 0.1021, 0.4354, 0.5741], ["O", 0.3719, 0.8957, 0.807], ["Sn", 0.1491, 0.0138, 0.5897], ["Sn", 0.7836, 0.956, 0.6173], ["O", 0.0211, 0.2144, 0.9552], ["O", 0.0974, 0.4431, 0.8459], ["O", 0.2903, 0.6645, 0.4136], ["Sn", 0.4168, 0.1424, 0.9054], ["O", 0.9591, 0.725, 0.7823], ["O", 0.2539, 0.2116, 0.7923], ["Sn", 0.1456, 0.615, 0.8641], ["O", 0.681, 0.2518, 0.4622], ["Zn", 0.3555, 0.8519, 0.8677], ["Sn", 0.8639, 0.2956, 0.6184], ["Zn", 0.6459, 0.7306, 0.5874], ["O", 0.9603, 0.3194, 0.569], ["O", 0.5773, 0.4331, 0.712], ["Zn", 0.1792, 0.9498, 0.916], ["Sn", 0.9856, 0.0686, 0.6805], ["Sn", 0.9488, 0.3486, 0.8247], ["O", 0.877, 0.8781, 0.4234], ["O", 0.1354, 0.6173, 0.9908], ["O", 0.0321, 0.5562, 0.455], ["O", 0.1789, 0.8023, 0.8736], ["O", 0.7177, 0.7937, 0.9152], ["Sn", 0.8402, 0.6811, 0.8315], ["Sn", 0.5923, 0.2344, 0.6306], ["Zn", 0.6171, 0.6407, 0.4855], ["Sn", 0.3563, 0.4334, 0.9202], ["O", 0.0159, 0.499, 0.627], ["O", 0.4411, 0.1406, 0.6139], ["Sn", 0.9589, 0.1651, 0.9008], ["Zn", 0.8537, 0.5082, 0.9065], ["O", 0.614, 0.9057, 0.5995], ["Zn", 0.5303, 0.4023, 0.8471], ["Sn", 0.6261, 0.0937, 0.5024], ["O", 0.8701, 0.3827, 0.4319], ["Sn", 0.5475, 0.8306, 0.8061], ["O", 0.9717, 0.0111, 0.6187], ["O", 0.6911, 0.7116, 0.7925], ["O", 0.1952, 0.3659, 0.6766], ["O", 0.1087, 0.9421, 0.7966], ["Sn", 0.667, 0.0348, 0.7241], ["Zn", 0.1206, 0.9543, 0.5005], ["Sn", 0.6507, 0.5753, 0.7506], ["Zn", 0.2191, 0.3059, 0.8429], ["O", 0.5083, 0.6851, 0.959], ["Zn", 0.7338, 0.0996, 0.809], ["O", 0.3188, 0.4405, 0.9783], ["O", 0.3757, 0.8652, 0.9905], ["O", 0.2588, 0.5514, 0.6009], ["O", 0.0652, 0.617, 0.5507], ["Sn", 0.5043, 0.5306, 0.6655], ["O", 0.3651, 0.887, 0.4332], ["O", 0.934, 0.2394, 0.6698], ["O", 0.2885, 0.277, 0.8979], ["O", 0.576, 0.6483, 0.5395], ["O", 0.1187, 0.1194, 0.7208], ["O", 0.3537, 0.4396, 0.8405], ["O", 0.5853, 0.6712, 0.6976], ["O", 0.6387, 0.9647, 0.8356], ["O", 0.3007, 0.0301, 0.8729], ["Zn", 0.9535, 0.9055, 0.7638], ["Sn", 0.1887, 0.2819, 0.7392], ["Zn", 0.9029, 0.807, 0.914], ["O", 0.4334, 0.3984, 0.5356], ["O", 0.5224, 0.4847, 0.9023], ["O", 0.2627, 0.8446, 0.7258], ["O", 0.7877, 0.2678, 0.813], ["O", 0.8106, 0.5545, 0.7229], ["O", 0.2198, 0.6399, 0.8048], ["O", 0.7849, 0.9961, 0.9524], ["O", 0.726, 0.58, 0.868], ["O", 0.1833, 0.4235, 0.5179], ["Sn", 0.4286, 0.5586, 0.5624], ["O", 0.4587, 0.1905, 0.5034], ["Sn", 0.4374, 0.7845, 0.7114], ["O", 0.0024, 0.7951, 0.9589], ["O", 0.3051, 0.6694, 0.5318], ["Sn", 0.3017, 0.2466, 0.642], ["O", 0.451, 0.3668, 0.6409], ["O", 0.0902, 0.8728, 0.5533], ["Sn", 0.2922, 0.2555, 0.5232], ["O", 0.8147, 0.7701, 0.607], ["O", 0.7438, 0.5503, 0.952], ["O", 0.7272, 0.7288, 0.4576], ["O", 0.9966, 0.9031, 0.7053], ["Sn", 0.6866, 0.9654, 0.8974], ["O", 0.4563, 0.6818, 0.7662], ["O", 0.5532, 0.4661, 0.791], ["O", 0.0924, 0.6127, 0.7117], ["O", 0.3482, 0.1956, 0.7051], ["O", 0.3875, 0.3689, 0.4269], ["Sn", 0.1962, 0.737, 0.5798], ["O", 0.4301, 0.9328, 0.6758]]}, "definitions": "The barrier for holes is the channel's valence edge less the insulator's, and that for electrons is the insulator's conduction edge less the channel's. By our own rule, the glass's valence edge passes over one filled level for every 20 anions, which in oxides usually puts it 0.2 to 0.7 eV under the highest, and with nitrogen can put it further. Its conduction edge passes over up to as many empty levels that are spread over fewer than ten atoms.", "notes_on_the_results": {"why_null": "Most of this design's stacks have no gap, so charge can cross their interfaces and pin the line-up. The mean barriers are left null, as are those of each stack with no gap."}, "run_times": ["r²SCAN and HSE06 on the channel's crystal in our DFT code (8 atoms): 26 s on 16 vCPUs (Intel Xeon).", "melt, quench and vibrations of the glass with PET-MAD, 6 runs (117 atoms): 1,052 to 2,542 s each on 4 vCPUs (AMD EPYC, Intel Xeon).", "r²SCAN relaxation of the glass in our DFT code, 6 runs (117 atoms): 129 to 874 s each on 16 vCPUs (AMD EPYC, Intel Xeon).", "levels of the glass in our DFT code, once with HSE06 and twice with dielectric-dependent PBE0, 6 runs (117 atoms): 450 to 841 s each on 16 vCPUs (AMD EPYC, Intel Xeon).", "melt and quench of the insulator on the channel with PET-MAD, 10 runs (234 atoms): 573 to 1,590 s each on 16 vCPUs (AMD EPYC, Intel Xeon).", "r²SCAN relaxation of the stack in our DFT code, 10 runs (234 atoms): 119 to 229 s each on 16 vCPUs (AMD EPYC, Intel Xeon)."]}